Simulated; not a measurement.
{"property": "binding of a point defect to a dislocation", "host": "Si", "host_structure": "diamond-cubic", "dislocation": "90° Shockley partial", "burgers_vector": "1/6⟨112⟩, 2.22 Å long", "line": "⟨110⟩", "glide_plane": "{111}", "form": "glide set, with the single-period reconstruction, which in r²SCAN lies 0.06 eV/Å above the lowest form found", "defect": "interstitial K", "series": ["Interstitials at the 90° Shockley partial (single period) in Si, by defect", "Interstitial K at the dislocations of Si, by dislocation", "Interstitial K at the 90° Shockley partial (single period) in diamond-cubic elements, by host"], "definition": "The defect's energy in the perfect crystal less that at its best place found at the core, each over the same cell without it, so that a positive value means attraction. The defect is defined by the atoms added and removed, and may take any shape. The main value has the Fermi level at the middle of each method's own gap, and on each side the charge that HSE06 makes stable there, among those found. The cores' own bands keep their filling.", "cell": "A periodic cell of 576 atoms, 15.4 Å long along the line, has two straight dislocations of opposite sign, joined by a ribbon of intrinsic stacking fault. Each lies 19 Å from the nearest other, and the cell was strained to cancel its mean stress, except along the line. One dislocation takes the defect.", "method": "Plane-wave PAW DFT in our DFT code, at 0 K, with no vibrations or spin–orbit coupling. Every run has a cutoff of 330 eV (the middle of its fade, and below the program's default for many elements) and Gaussian smearing of 0.01 eV. r²SCAN relaxed the structures, at its own lattice. The values in HSE06 and a dielectric-dependent r²SCAN hybrid (8.5% exact exchange, which is 1/ε∞ in r²SCAN) are single points on those. Each supercell's energy follows our DFT code's search for lower electronic states, magnetic ones included. The reference is a perfect supercell of 576 atoms with the same length along the line. Forces are under 0.02 eV/Å, at the k-point (¼, ¼, ¼). Charged cells have Kumagai and Oba's correction, with r²SCAN's static permittivity (a mean of 11.7), and the two cells are aligned by the potential at the atoms farthest from the cores. A charge counts only where our own test finds its carriers bound to the defect, and not spread through the cell or along a core. A carrier that only a hybrid's own relaxation would trap is missed.", "search": "At the core the learned potential PET-MAD made 96 relaxations, from unlike hollows and other places and from random leaps. At each charge of the main search another learned potential relaxed 76 starts. In 88 more in all, the interstitial had changed places with a near atom. DFT relaxed 14 structures: the lowest of those, and at other charges its own lowest. The perfect crystal was searched likewise, with 13 in DFT.", "known_errors": "This kind of calculation missed its small check against measurements. In Si, r²SCAN binds neutral O 44% and neutral B 90% more strongly than measured, and neutral Au 53% more weakly, though measurements average over sites. A weaker check of sites, mostly against images of nitride alloys, passed with 9 of 10: in eight cases in GaN, AlN and diamond (four from one experiment) r²SCAN puts the solute on the observed side of the core, as its size alone would, and in GaN it picks the dislocation that gathers more Al, but not the one that gathers more Mg. Binding energies in other hosts, and the charge levels, are unchecked. In 15 repeats, a cell with 1.8 times the atoms changed r²SCAN's binding by 0.025 eV (3%) on average, and by up to 0.08 eV (20%) for a charged dopant in GaAs. In 5, a longer line changed it by 0.016 eV (1%) on average. In 29 random cases, two searches from different seeds, one twice as wide and neither with exchanges of atoms, gave main values within 0.05 eV in 25. For a vacancy and an interstitial in SiC they differed by 0.6 and 0.7 eV (19 and 66%). In 6 cases the energy at some charge differed by over 0.1 eV, so the other charges and the levels are less sure. On 67 bindings in 14 semiconductors, r²SCAN in VASP differed by 0.024 eV (2%) on average, and at most by 0.18 eV (43%), for Cu in InP. That leaves out five in which VASP ended in another spin state, and those in which it gave no value. In 58 tests of r²SCAN, PBEsol and RPBE on small cells, these settings gave forces within 0.5% of those at 600 eV with the default cores.", "doubts": ["Some of these results are doubtful; see the notes after them."], "charge": {"at_the_core": 1, "in_the_perfect_crystal": 1}, "binding_energy_eV": {"r²SCAN": 2.91, "HSE06": 2.83, "dielectric-dependent r²SCAN hybrid": 2.93}, "agreement": "All find attraction. They span 0.10 eV, or 3% of their mean size.", "by_charge": {"+3": {"r²SCAN at the core": "not calculated", "r²SCAN in the perfect crystal": "leaves holes in a band"}, "+2": {"r²SCAN at the core": "not calculated", "r²SCAN in the perfect crystal": "7 Si at 2.70–3.36 Å, 1.0 μB, and metastable, as freeing carriers to a band gains 0.78 eV"}, "+1": {"r²SCAN at the core": "12 Si at 2.76–3.39 Å, 0.0 μB", "r²SCAN in the perfect crystal": "10 Si at 2.59–2.85 Å, 0.0 μB", "binding_eV": {"r²SCAN": 2.91, "HSE06": 2.83}}, "0": {"r²SCAN at the core": "11 Si at 2.83–3.50 Å, 1.0 μB, but not stable while the clean core is neutral, so the core itself may hold these carriers", "r²SCAN in the perfect crystal": "8 Si at 2.70–3.19 Å, 1.0 μB"}, "−1": {"r²SCAN at the core": "11 Si at 2.86–3.47 Å, 0.0 μB, but not stable while the clean core is neutral, so the core itself may hold these carriers", "r²SCAN in the perfect crystal": "8 Si at 2.78–3.14 Å, 0.0 μB"}, "−3": {"r²SCAN at the core": "not calculated", "r²SCAN in the perfect crystal": "leaves electrons in a band"}}, "charge_levels": {"about": "Transitions between the charges that count, in eV above the perfect crystal's valence edge, so with no shallow, hydrogen-like ones. HSE06 has only the charges that r²SCAN makes stable in or near its gap, at the core or in the crystal. The core's are given only within the window in which the clean core stays neutral, as judged by the clean array's bands and by opening a bond to trap two carriers.", "r²SCAN": {"crystal's_gap": 0.77, "in_the_perfect_crystal": {"+1/−1": 0.56}, "window": [0.08, 0.59], "at_the_core": "none found", "binding_eV_with_the_Fermi_level_at_the_window's_ends": [2.91, 2.86]}, "HSE06": {"crystal's_gap": 1.15, "in_the_perfect_crystal": {"+1/−1": 0.87}, "window": [0.1, 0.98], "at_the_core": "none found", "binding_eV_with_the_Fermi_level_at_the_window's_ends": [2.83, 2.61]}}, "by_place": {"about": "r²SCAN's binding at each unlike place that it relaxed, with the charge +1 there and in the perfect crystal. It leaves out 1 where the defect didn't hold that charge or the other dislocation changed, which may be lower.", "columns": ["x from the core's middle (Å)", "y", "the clean site's volume (% over the crystal's)", "nearest atoms", "binding (eV)"], "rows": [[3.0, 1.2, 1.2, "12 Si at 2.76–3.39 Å", 2.91], [-0.2, 1.6, 3.9, "11 Si at 2.65–3.26 Å", 1.97], [-0.8, 0.7, 1.2, "13 Si at 2.87–3.58 Å", 1.61], [1.4, 0.4, 0.7, "11 Si at 2.83–3.50 Å", 1.57], [-0.3, 2.2, 3.5, "9 Si at 2.84–3.43 Å, with 2 μB, for 0 in the crystal", 1.04]]}, "structures_in_r²SCAN": {"about": "Of the main states. Atoms are given in Å from the guest, with z along the line, and at the core y normal to {111}. The crystal's nearest neighbours are 2.36 Å apart. An interstitial's clean site is the six nearest atoms of the clean cell. A Löwdin charge depends on its basis, and suits only a comparison of the two places.", "clean_core": {"period_ang": 3.85, "in_7.70_ang_of_line": {"rings_of_3_4_5_or_7_atoms": {"5": 2, "7": 6}, "atoms_without_their_four_usual_neighbours": {}}, "shortest_and_longest_bonds_ang": {"Si–Si": [2.31, 2.45]}, "least_and_greatest_bond_angle_deg": [97, 134]}, "at_the_core": {"ang_from_the_core's_middle": 3.3, "side": "away from the extra half-plane (stretched)", "clean_site's_Voronoi_volume_percent_over_the_crystal's": 1.2, "electron's_potential_energy_at_the_clean_site_over_the_far_atoms'_eV": -0.1, "nearest_atoms": "12 Si at 2.76–3.39 Å", "host_atoms_that_moved_over_0.3_bonds": 2, "Lowdin_charge_e": 0.83, "moment_added_to_the_cell_muB": 0.0, "charge_correction_eV": 0.07, "atoms": ["K 0.00 0.00 0.00", "Si 2.61 -0.88 0.18", "Si 2.32 1.58 0.15", "Si -2.20 -0.84 -1.55", "Si -1.54 1.55 -1.80", "Si -0.92 -0.89 2.57", "Si -2.12 -1.83 0.73", "Si -1.22 1.51 2.22", "Si 0.96 2.27 -1.79", "Si 1.63 -1.80 -1.92", "Si 1.47 -1.62 2.23", "Si 1.07 2.32 2.10", "Si -2.51 2.26 0.25", "Si -0.62 -1.78 -2.99"]}, "in_the_perfect_crystal": {"nearest_atoms": "10 Si at 2.59–2.85 Å", "host_atoms_that_moved_over_0.3_bonds": 0, "Lowdin_charge_e": 0.85, "moment_added_to_the_cell_muB": 0.0, "charge_correction_eV": 0.07, "atoms": ["K 0.00 0.00 0.00", "Si 1.23 -0.87 2.11", "Si 1.23 -0.87 -2.11", "Si -2.44 -0.87 0.00", "Si 0.00 2.59 0.00", "Si -2.32 1.64 0.00", "Si 1.17 1.64 -2.00", "Si 1.17 1.64 2.00", "Si -1.16 -1.65 -2.00", "Si -1.16 -1.65 2.00", "Si 2.32 -1.64 0.00"]}}, "notes_on_the_results": {"doubts": ["With the guest taken out again, the dislocation relaxed up to 0.42 eV below the clean cell in r²SCAN. In every method such a fall is taken off the binding of each state whose core has changed in that way, which for the main one is 0.42 eV in r²SCAN, 0.43 eV in HSE06 and 0.43 eV in the dielectric-dependent r²SCAN hybrid. A state that is only about halfway there is unsure by the whole fall, and a level includes any difference between its two charges' falls."]}, "run_times": ["r²SCAN relaxation of the host alone in the dipole's cell, with a search for lower electronic states, in our DFT code (576 atoms): 340 s on 32 vCPUs (AMD EPYC).", "a search of a defect's sites and shapes, with the learned potential PET-MAD, 2 runs (576 atoms): 290 to 416 s each on 16 vCPUs (AMD EPYC).", "r²SCAN relaxation of the defect in the dipole's cell, with a search for lower electronic states, in our DFT code, 14 runs (577 atoms): 25 to 120 s each on one H100.", "relaxations with a learned potential, and not DFT, 15 runs (577 atoms): 8 to 20 s each on one shared H100.", "r²SCAN relaxation of the host after the guest has left, in the dipole's cell, with a search for lower electronic states, in our DFT code, 4 runs (576 atoms): 29 to 42 s each on one H100.", "HSE06 single point of the defect in the dipole's cell, with a search for lower electronic states, in our DFT code, 2 runs (577 atoms): 47 to 48 s each on one H100.", "HSE06 single point of the host alone in the dipole's cell, with a search for lower electronic states, in our DFT code (576 atoms): 47 s on one H200.", "HSE06 single point of the host after the guest has left, in the dipole's cell, with a search for lower electronic states, in our DFT code (576 atoms): 45 s on one H100.", "r²SCAN relaxation of carriers that the clean core traps, in the dipole's cell, with a search for lower electronic states, in our DFT code, 2 runs (576 atoms): 328 to 1,663 s each on 32 vCPUs (AMD EPYC).", "dielectric-dependent r²SCAN hybrid single point of the defect in the dipole's cell, with a search for lower electronic states, in our DFT code (577 atoms): 74 s on one H100.", "dielectric-dependent r²SCAN hybrid single point of the host alone in the dipole's cell, with a search for lower electronic states, in our DFT code (576 atoms): 59 s on one H200.", "dielectric-dependent r²SCAN hybrid single point of the host after the guest has left, in the dipole's cell, with a search for lower electronic states, in our DFT code (576 atoms): 62 s on one H100.", "r²SCAN relaxation of the host alone in the perfect supercell, with a search for lower electronic states, in our DFT code (576 atoms): 321 s on 32 vCPUs (AMD EPYC).", "r²SCAN relaxation of the defect in the perfect supercell, with a search for lower electronic states, in our DFT code, 13 runs (577 atoms): 25 to 126 s each on one H100.", "HSE06 single point of the defect in the perfect supercell, with a search for lower electronic states, in our DFT code, 2 runs (577 atoms): 47 to 53 s each on one H100.", "HSE06 single point of the host alone in the perfect supercell, with a search for lower electronic states, in our DFT code (576 atoms): 47 s on one H100.", "dielectric-dependent r²SCAN hybrid single point of the defect in the perfect supercell, with a search for lower electronic states, in our DFT code (577 atoms): 60 s on one H100.", "dielectric-dependent r²SCAN hybrid single point of the host alone in the perfect supercell, with a search for lower electronic states, in our DFT code (576 atoms): 56 s on one H200."]}